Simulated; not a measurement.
{"material": "amorphous Al₆₁Hf₁₈Si₁₄Zr₇ oxide", "family": "amorphous high-κ oxides", "design": {"base": "Al", "second": "Si", "second_percent": 14, "third": "Hf", "third_percent": 18, "fourth": "Zr", "fourth_percent": 7, "nitrogen": 0}, "nominal_atomic_percent": {"Al": 22.63, "Hf": 6.68, "O": 62.89, "Si": 5.19, "Zr": 2.6}, "method": "One cell of this glass, which learned potentials quenched from the melt and DFT then relaxed. One cell's values scatter about the glass's. Springs kept the hot anions from pairing. So fast a quench leaves more disorder than a real glass has, and the composition may really crystallise or unmix. VASP then calculated the cells in r²SCAN+rVV10 at one k-point, without spin. A learned potential proposes how the ions follow a strain or a field, and directions in which it slides are pinned. That can leave one cell's modulus a fifth too high. The moduli are Voigt's averages, an upper bound. Neighbours are counted within 1.32 times the cation's usual distance to its three nearest anions, and their means are over the cations. The mean bond length averages each kind of bond's median. The formation energy is from the elements' crystals and molecules, with no correction. The electrons' responses are plain r²SCAN's. The spectrum is of independent electrons on a finer mesh, with the empty bands raised by HSE06's shift. Tauc's line is fitted where α is 30,000 to 200,000 per cm, and no gap is given where it ends well below the cells' lowest transitions. The index is at 633 nm, from ε∞ in a finite field, with that spectrum's dispersion.", "check_against_measurements": {"summary": "Against measurements on dense films and bulk glasses of oxides and oxynitrides, this method's mean error, and its root-mean-square error in a change, were: density 1% low and 5% (45 cases); Young's modulus 18% low and 21% (29 cases); index 1% high and 3% (34 cases); dielectric constant κ 3% low and 37% (76 cases); Tauc gap 13% low and 23% (31 cases, and 1 with no value). Over amorphous materials of all sorts, they were 1% high and 2% for 50 bond lengths, and 1% high and 13% for 53 coordination numbers. No formation energy or thermal conductivity was compared.", "properties": {"density": {"bar": "met", "least_change_taken_as_resolved": "12%"}, "Young's modulus": {"bar": "missed, with an error in a change of 21% (23% among films), against a bar of 11% and 64% for predicting no change", "least_change_taken_as_resolved": "26%"}, "refractive index": {"bar": "missed, with an error in a change of 4.1% among films, against a bar of 3.5% and 19% for predicting no change", "least_change_taken_as_resolved": "7%"}, "dielectric constant κ": {"bar": "missed, with an error in a change of 37% (45% among films), against a bar of 15% and 90% for predicting no change", "least_change_taken_as_resolved": "57%"}, "Tauc gap": {"bar": "missed, with an error in a change of 23%, against a bar of 9% and 39% for predicting no change", "least_change_taken_as_resolved": "26%"}, "mean bond length": {"bar": "missed, with an error in a change of 2.7% among films, against a bar of 2% and 22% for predicting no change", "least_change_taken_as_resolved": "4%"}, "mean coordination number": {"bar": "missed, with an error in a change of 13% (15% among films), against a bar of 10% and 69% for predicting no change", "least_change_taken_as_resolved": "17%"}}}, "atoms_in_the_cell": {"Al": 22, "Hf": 7, "O": 63, "Si": 5, "Zr": 3}, "density_g_per_cm3": 4.977, "youngs_modulus_gpa": 164.251, "mean_coordination": 5.27, "mean_bond_length_angstrom": 1.9, "formation_energy_ev_per_atom": -3.337, "static_dielectric_constant": 12.849, "refractive_index": 1.828, "tauc_gap_ev": 5.837, "bulk_modulus_gpa": 143.562, "shear_modulus_gpa": 62.724, "electronic_dielectric_constant": 3.276, "hse06_gap_between_levels_at_gamma_ev": 5.95, "failures": [], "structure_from_the_learned_potential": {"cubic_cell_side_angstrom": 10.304, "positions_angstrom": {"Al": [[7.933, 6.922, 8.947], [0.379, 0.875, 1.001], [6.119, 1.561, 3.204], [9.29, 8.984, 6.676], [1.152, 0.509, 7.884], [4.034, 4.247, 2.549], [0.049, 2.992, 6.412], [5.614, 5.275, 6.875], [6.682, 5.388, 4.004], [3.28, 1.495, 2.683], [7.465, 1.986, 0.222], [7.798, 4.205, 8.08], [0.861, 0.929, 4.426], [3.532, 10.285, 6.639], [5.946, 10.155, 0.474], [2.637, 6.343, 3.309], [3.112, 10.144, 10.056], [3.208, 6.734, 6.621], [9.961, 4.968, 0.001], [9.691, 6.147, 2.884], [1.728, 8.643, 5.323], [8.193, 1.28, 4.982]], "Hf": [[1.486, 8.718, 2.004], [4.001, 7.059, 0.205], [3.516, 3.316, 5.369], [2.054, 4.648, 8.33], [1.085, 7.63, 8.498], [7.602, 8.673, 4.269], [6.835, 4.908, 1.018]], "O": [[6.453, 1.262, 1.52], [9.335, 7.276, 7.846], [8.267, 5.201, 9.646], [6.733, 8.184, 8.729], [5.712, 8.199, 3.831], [4.287, 1.197, 10.196], [5.094, 7.139, 6.799], [0.07, 9.423, 8.023], [7.712, 6.604, 4.87], [4.676, 2.636, 3.541], [9.152, 10.072, 5.183], [10.123, 1.71, 7.598], [6.659, 0.752, 9.397], [3.184, 6.485, 8.768], [9.214, 4.213, 6.919], [3.604, 9.433, 5.028], [0.109, 1.693, 2.559], [7.581, 2.595, 3.816], [10.188, 4.838, 1.711], [4.533, 0.192, 2.864], [7.453, 8.683, 6.365], [9.921, 5.049, 4.327], [3.384, 3.524, 9.238], [5.794, 6.315, 0.057], [9.144, 1.302, 0.175], [5.219, 9.793, 7.218], [2.327, 1.929, 4.12], [2.429, 8.322, 7.035], [1.574, 0.276, 6.087], [1.03, 6.919, 2.729], [2.64, 7.06, 4.924], [5.605, 5.021, 2.627], [8.199, 2.714, 8.926], [0.286, 3.599, 9.359], [1.261, 6.067, 7.064], [0.977, 1.21, 9.629], [2.212, 0.386, 1.451], [3.73, 4.958, 6.789], [7.462, 1.559, 6.513], [3.348, 5.773, 1.653], [2.983, 4.67, 3.892], [4.243, 1.715, 6.431], [0.908, 5.958, 9.642], [7.215, 9.171, 1.274], [8.873, 7.421, 0.151], [6.911, 0.261, 4.136], [6.073, 3.705, 7.768], [7.979, 5.374, 2.711], [2.072, 8.51, 10.253], [7.304, 5.84, 7.444], [1.232, 9.579, 3.784], [9.894, 2.204, 4.924], [5.681, 3.407, 0.257], [5.697, 4.659, 5.233], [10.287, 7.894, 5.584], [1.746, 3.378, 6.6], [3.356, 2.942, 1.503], [2.836, 0.159, 8.311], [4.55, 9.059, 0.181], [8.857, 7.85, 2.77], [8.11, 3.309, 1.255], [3.393, 8.122, 2.654], [10.035, 9.485, 1.254]], "Si": [[9.809, 2.132, 9.182], [4.36, 9.063, 3.645], [8.658, 8.545, 1.256], [6.073, 8.409, 7.296], [4.181, 2.781, 0.079]], "Zr": [[9.336, 6.091, 6.061], [9.29, 3.357, 2.968], [6.004, 1.611, 7.664]]}}, "structure_relaxed_by_dft": {"cubic_cell_side_angstrom": 10.289, "positions_angstrom": {"Al": [[7.908, 6.903, 8.938], [0.369, 0.863, 1.006], [6.099, 1.548, 3.198], [9.271, 8.985, 6.673], [1.149, 0.514, 7.871], [4.036, 4.245, 2.537], [0.045, 2.986, 6.405], [5.598, 5.265, 6.865], [6.669, 5.397, 3.996], [3.273, 1.497, 2.675], [7.447, 1.991, 0.226], [7.779, 4.192, 8.065], [0.851, 0.933, 4.4], [3.514, 10.265, 6.627], [5.95, 10.13, 0.475], [2.635, 6.331, 3.302], [3.11, 10.135, 10.04], [3.198, 6.724, 6.611], [9.951, 4.965, 0.003], [9.687, 6.137, 2.888], [1.723, 8.64, 5.315], [8.164, 1.283, 4.98]], "Hf": [[1.5, 8.702, 2.0], [3.998, 7.049, 0.185], [3.519, 3.312, 5.356], [2.038, 4.64, 8.314], [1.086, 7.628, 8.479], [7.602, 8.662, 4.268], [6.847, 4.909, 1.016]], "O": [[6.444, 1.256, 1.517], [9.316, 7.269, 7.847], [8.263, 5.183, 9.621], [6.716, 8.174, 8.73], [5.712, 8.18, 3.825], [4.288, 1.2, 10.151], [5.088, 7.128, 6.786], [0.067, 9.416, 8.019], [7.703, 6.603, 4.864], [4.671, 2.637, 3.534], [9.129, 10.061, 5.166], [10.104, 1.706, 7.59], [6.661, 0.736, 9.382], [3.173, 6.488, 8.728], [9.2, 4.204, 6.918], [3.599, 9.428, 5.015], [0.106, 1.663, 2.573], [7.565, 2.585, 3.804], [10.179, 4.829, 1.713], [4.533, 0.199, 2.854], [7.443, 8.674, 6.363], [9.909, 5.04, 4.334], [3.391, 3.543, 9.221], [5.784, 6.289, 0.03], [9.125, 1.293, 0.183], [5.202, 9.777, 7.211], [2.322, 1.927, 4.111], [2.43, 8.321, 7.02], [1.563, 0.271, 6.072], [1.031, 6.904, 2.719], [2.634, 7.056, 4.912], [5.6, 5.028, 2.613], [8.187, 2.713, 8.924], [0.294, 3.594, 9.347], [1.259, 6.058, 7.044], [0.973, 1.203, 9.623], [2.222, 0.383, 1.448], [3.721, 4.95, 6.77], [7.445, 1.567, 6.513], [3.347, 5.771, 1.639], [2.983, 4.668, 3.881], [4.228, 1.709, 6.422], [0.908, 5.955, 9.624], [7.204, 9.151, 1.305], [8.837, 7.38, 0.169], [6.88, 0.261, 4.146], [6.054, 3.701, 7.759], [7.975, 5.372, 2.714], [2.08, 8.498, 10.234], [7.289, 5.83, 7.434], [1.224, 9.564, 3.772], [9.868, 2.199, 4.922], [5.695, 3.398, 0.252], [5.694, 4.646, 5.221], [10.272, 7.896, 5.588], [1.74, 3.368, 6.591], [3.358, 2.937, 1.493], [2.827, 0.162, 8.3], [4.548, 9.046, 0.185], [8.859, 7.833, 2.779], [8.111, 3.309, 1.256], [3.394, 8.113, 2.646], [10.026, 9.453, 1.24]], "Si": [[9.792, 2.125, 9.177], [4.363, 9.053, 3.638], [8.648, 8.52, 1.265], [6.061, 8.397, 7.29], [4.187, 2.782, 0.069]], "Zr": [[9.324, 6.087, 6.07], [9.282, 3.353, 2.977], [5.976, 1.601, 7.664]]}}, "run_times": ["melt and quench on the learned potential PET-MAD-S 1.6, 6 runs (97 to 102 atoms): 2,892 to 3,184 s each on 4 vCPUs (Intel Xeon).", "r²SCAN+rVV10 relaxation in VASP, 6 runs (97 to 102 atoms): 202 to 645 s each on 16 vCPUs (AMD EPYC, Intel Xeon).", "r²SCAN response to a field in VASP, 4 runs (97 to 102 atoms): 806 to 1,611 s each on 16 vCPUs (AMD EPYC).", "r²SCAN+rVV10 force constants in VASP, 4 runs (97 to 102 atoms): 465 to 637 s each on 16 vCPUs (AMD EPYC).", "r²SCAN+rVV10 elastic constants in VASP, 6 runs (97 to 102 atoms): 567 to 1,081 s each on 16 vCPUs (AMD EPYC, Intel Xeon).", "HSE06 levels in VASP, 4 runs (97 to 102 atoms): 89 to 196 s each on 16 vCPUs (AMD EPYC, Intel Xeon).", "r²SCAN optical spectrum in VASP, 4 runs (97 to 102 atoms): 365 to 687 s each on 16 vCPUs (AMD EPYC, Intel Xeon)."]}